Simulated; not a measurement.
{"formula": "Ba2YInTe5", "space_group": "Cmc2_1", "property": "relaxed structure and ground state", "method": {"name": "PBE0", "program": "dft", "in_general": "The crystal is relaxed with density functional theory in a plane-wave PAW code, using PBE0, a hybrid functional with a quarter of exact exchange, with spin. DFT starts from a learned potential's guess (PET-MAD or PET-OMat) where that lies near the starting structure, and from the starting structure too where the guess goes far. A few collinear magnetic orders are tried wherever a moment survives, and the relaxation keeps the starting symmetry unless such an order lowers it. All this is at 0 K, for perfectly ordered crystals, without zero-point energy, spin–orbit coupling, a Hubbard U or long-range dispersion forces. Here r²SCAN relaxes each crystal first and searches its magnetic orders. PBE0 then relaxes it again on a coarser k-mesh, and its energy is corrected to the usual mesh by the change that r²SCAN shows between the two. In HSE06, where we tested it, that leaves an error of about 2 meV per atom in an insulator, and up to 20 in a metal. Where both functionals give a crystal no moments and a gap of over 0.15 eV, and r²SCAN shows that the coarser mesh displaces its structure, that is corrected in the same way.", "caveats": ["PBE0 is meant for wide gaps. In our tests, those that it put under 5 eV were 0.5 eV too wide on average, though ZnO's and AgCl's were a little too narrow.", "Spin–orbit coupling, which is left out, may narrow this gap. In our tests on 257 tellurides, pooled over methods from PBE and r²SCAN to hybrids and G₀W₀, it took 0.2 eV off the gap in the median, and up to 0.6."]}, "structure": {"cell": {"a": 4.55, "b": 20.423, "c": 14.296}, "sites": [["Ba", "4a", 0, 0.1197, 0], ["Ba", "4a", 0, 0.1299, 0.3649], ["Y", "4a", 0, 0.2088, 0.6616], ["In", "4a", 0, 0.4421, 0.2474], ["Te", "4a", 0, 0.0506, 0.6314], ["Te", "4a", 0, 0.2915, 0.0189], ["Te", "4a", 0, 0.3094, 0.3137], ["Te", "4a", 0, 0.355, 0.68], ["Te", "4a", 0, 0.4969, 0.917]], "relaxed_in": "PBE0", "starting_structure": "a measured one from the Crystallography Open Database", "before_relaxation": {"space_group": "Cmc2_1", "cell": {"a": 4.514, "b": 20.087, "c": 14.093}, "sites": [["Ba", "4a", 0, 0.119, 0], ["Ba", "4a", 0, 0.1306, 0.3666], ["Y", "4a", 0, 0.2092, 0.6642], ["In", "4a", 0, 0.4444, 0.2483], ["Te", "4a", 0, 0.0492, 0.6314], ["Te", "4a", 0, 0.292, 0.0205], ["Te", "4a", 0, 0.31, 0.3173], ["Te", "4a", 0, 0.3569, 0.6813], ["Te", "4a", 0, 0.4957, 0.9205]]}}, "values": {"volume_Å3_per_atom": 36.91, "density_g_per_cm3": 5.58, "formation_energy_eV_per_atom": -1.559, "band_gap_eV": 2.1, "least_direct_gap_eV": 2.1, "magnetic_order": "none"}, "measured": ["Measured at 153 K: a = 4.514 Å, b = 20.087 Å and c = 14.093 Å (Yin et al., Inorganic Chemistry, 2012; COD 4330894). The relaxed volume is 4.0% larger. In the measured cell, the relaxed fractional coordinates put every atom within 0.05 Å of its measured place."], "notes_on_the_results": {"notes": ["Relaxed Ba₂YInTe₅: space group Cmc2_1, 18 atoms in the primitive cell, 36.91 Å³ per atom, 5.58 g/cm³", "Neighbours: Ba1 and Ba2 have 8 Te at 3.47 to 4.14 Å. Y has 6 Te at 3.00 to 3.26 Å [YTe₆ octahedron, angles 85 to 96°]. In has 4 Te (1 at 2.73, 2 at 2.82 and 1 at 2.87 Å) [InTe₄, with angles of 98, 104, 108 and 120°]. Te1 has 2 In at 2.82 Å (108° apart), 1 Y at 3.26 Å and 2 Ba at 3.95 and 4.14 Å. Te2 has 2 Y at 3.06 Å (96° apart) and 3 Ba (1 at 3.52 and 2 at 3.55 Å). Te3 has 1 In at 2.87 Å, 2 Y at 3.17 Å and 3 Ba (1 at 3.74 and 2 at 3.79 Å). Te4 has 1 Y at 3.00 Å and 4 Ba (2 at 3.47 and 2 at 3.50 Å). Te5 has 1 In at 2.73 Å and 4 Ba (2 at 3.53 and 2 at 3.59 Å).", "Formation energy: −1.559 eV per atom, from bcc Ba (space group Im-3m), hcp Y (space group P6_3/mmc, ferromagnetic in the lowest state that our search found in PBE0, unlike the real metal), tetragonal In (space group I4/mmm) and trigonal Te (space group P3_121).", "Magnetism: no moments.", "r²SCAN had relaxed the crystal to 37.19 Å³ per atom.", "Band gap (PBE0): 2.10 eV, direct, at Γ. Spin–orbit coupling, which is left out, may narrow this gap. In our tests on 257 tellurides, pooled over methods from PBE and r²SCAN to hybrids and G₀W₀, it took 0.2 eV off the gap in the median, and up to 0.6. On this structure r²SCAN's gap is 1.14 eV, and direct. PBE0 is meant for wide gaps. In our tests, those that it put under 5 eV were 0.5 eV too wide on average, though ZnO's and AgCl's were a little too narrow."]}, "run_times": {"this_calculation": ["r²SCAN single point, 2 runs (18 atoms): 15 s (10 k-points) and 35 s (20 k-points, spin-polarised) on 4 vCPUs (AMD EPYC).", "r²SCAN single point (18 atoms, 80 k-points): 24 s on 16 vCPUs (Intel Xeon).", "r²SCAN relaxation, 2 runs (18 atoms): 37 s (81 k-points, 3 steps) and 61 s (20 k-points, 8 steps) on 16 vCPUs (Intel Xeon).", "PBE0 relaxation (18 atoms, 10 k-points, 5 steps): 80 s on 32 vCPUs (AMD EPYC).", "r²SCAN single point with band energies (18 atoms, 20 k-points, bands at 26 k-points): 21 s on 16 vCPUs (AMD EPYC).", "r²SCAN single point with band energies (18 atoms, 20 k-points, bands at 4 k-points): 26 s on 4 vCPUs (AMD EPYC).", "PBE0 single point (18 atoms, 24 k-points): 52 s on 32 vCPUs (AMD EPYC).", "Together these used 1.9 vCPU-hours."]}}